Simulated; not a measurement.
{"formula": "HfCo4Ir", "space_group": "F-43m", "property": "magnetic ground state among collinear orders", "method": {"name": "r²SCAN", "program": "dft", "known_error": "On metals of V to Ni other than oxides and halides in our tests, it told rightly whether a magnet has a net moment or is an antiferromagnet in 82 of 96, made strong magnets' net moments 14% too large on average, and gave moments to 13 of 22 that have no magnetic order. Its competing phases and elements may have used any of our builds. Put on one zero, their energies agreed within 0.13 meV per atom in nine of ten, but about one magnetic run in fifty ended in another state."}, "notes": ["The moments are spins alone, and a site's is that within a sphere whose radius is about 0.4 of its atom's shortest bond.", "The values with spin–orbit coupling rest on a further run, with no atom moved and the spins started along c. All the others leave it out.", "Moments that are too large can reverse the polarisation's sign, as they do in iron.", "r²SCAN puts the magnetic metals Cr, Fe and Co too low in energy beside many of their compounds, so one that has been made can seem unstable, most of all where that element is among its competing phases.", "In our tests r²SCAN made most magnetic metals' net moments too large, a few by over half. A weak moment can be several times too large, and even a large one may not be real."], "caution": "Some of these results are doubtful; see the notes after them.", "structure": {"cell": {"a": 6.737}, "sites": [["Hf", "4a", 0, 0, 0], ["Co", "16e", 0.6252, 0.6252, 0.6252], ["Ir", "4c", 0.25, 0.25, 0.25]], "relaxed_in": "r²SCAN", "starting_structure": "a calculated one from the Alexandria database"}, "values": {"magnetic_order": "ferromagnetic", "kind_of_order_is_decided_in_this_method": true, "net_moment_μB_per_formula_unit": 7.17, "magnetisation_T": 1.09, "site_moments_μB": {"Hf": -0.26, "Co": 1.87, "Ir": 0.64}, "spin_polarisation_at_fermi_level_percent": -32, "with_spin_orbit": {"sizes_of_spin_moments_μB": {"Hf": 0.26, "Co": 1.87, "Ir": 0.62}, "net_spin_moment_μB_per_formula_unit": 7.19}, "without_it_on_the_same_k_points": {"sizes_of_spin_moments_μB": {"Hf": 0.27, "Co": 1.88, "Ir": 0.64}, "net_spin_moment_μB_per_formula_unit": 7.22}, "list_of_orders": [{"order": "parallel spins", "energy_meV_per_magnetic_atom": 0}, {"order": "spins opposed in 1/4 of the Co–Co pairs at 2.38 Å and half at 4.13 Å", "energy_meV_per_magnetic_atom": 156}, {"order": "spins opposed in 1/3 of the Co–Co pairs at 2.38 Å and 2/3 at 4.13 Å", "energy_meV_per_magnetic_atom": 157}, {"order": "spins opposed in 2/3 of the Co–Co pairs at 2.38 Å and 2/3 at 4.13 Å (1.5 μB on Co)", "energy_meV_per_magnetic_atom": 295}]}, "ground_state": {"method": "r²SCAN", "program": "dft", "energy_above_hull_meV_per_atom": 65}, "notes_on_the_results": {"notes": ["By their coarse meshes of k-points, the list's energies can be several meV off.", "The polarisation is averaged over about 0.1 eV, and is negative since it favours the minority spin.", "The opposed moments on Hf are too small to count in the order's name, and over 0.5 μB they would make it ferrimagnetic.", "This is the lowest state found from nine collinear starts. The list's distances and energies, per Co, are from rougher runs with fewer k-points, on the structure relaxed from parallel spins. With the two compared states relaxed and with the full k-points, the best other state lies 143 meV per Co higher. The list leaves out further states, from +183 up."]}}